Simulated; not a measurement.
{"formula": "Hf4AuC2Bi", "space_group": "P-6m2", "property": "electric field gradients and quadrupole couplings", "method": {"name": "r²SCAN", "program": "dft", "known_error": "These runs use's own PAW data, which differ from the ground state's."}, "notes": ["Spin–orbit coupling is left out, which can move the gradients at and beside Hf, Au and Bi. In our tests it moved some heavy elements' by next to nothing, and Bi's in Bi₂Se₃ by over half."], "caution": "Some of these results are doubtful; see the notes after them.", "values": {"sites": {"Hf1": {"Vzz_1e21_V_per_m2": 10.9, "asymmetry": 0.0, "isotope": "177Hf", "quadrupole_coupling_size_MHz": 887, "highest_NQR_line_MHz": 190}, "Hf2": {"Vzz_1e21_V_per_m2": 4.67, "asymmetry": 0.0, "isotope": "177Hf", "quadrupole_coupling_size_MHz": 381, "highest_NQR_line_MHz": 81.6}, "Au": {"Vzz_1e21_V_per_m2": -46.1, "asymmetry": 0.0, "isotope": "197Au", "quadrupole_coupling_size_MHz": 609, "highest_NQR_line_MHz": 305}, "C": {"Vzz_1e21_V_per_m2": 0.02}, "Bi": {"Vzz_1e21_V_per_m2": -47.6, "asymmetry": 0.0, "Vzz_axis": "along c", "isotope": "209Bi", "quadrupole_coupling_size_MHz": 486, "highest_NQR_line_MHz": 81.0}}}, "structure": {"cell": {"a": 3.355, "c": 14.127}, "sites": [["Hf", "2g", 0, 0, 0.3296], ["Hf", "2h", "1/3", "2/3", 0.1557], ["Au", "1a", 0, 0, 0], ["C", "2i", "2/3", "1/3", 0.2449], ["Bi", "1d", "1/3", "2/3", 0.5]], "relaxed_in": "r²SCAN", "starting_structure": "a calculated one from the Open Quantum Materials Database"}, "ground_state": {"method": "r²SCAN", "program": "dft", "energy_above_hull_meV_per_atom": 72, "magnetic_order": "none"}, "notes_on_the_results": {"notes": ["The gradients are for atoms at rest. Vzz is the tensor's principal value of largest size. A coupling is the size of eQVzz/h, for the isotope's tabulated quadrupole moment Q (Stone, IAEA, INDC(NDS)-0833, 2021, and for Bi arXiv:2503.19488). A site's number counts its element's sites in the structure's order.", "By Löwdin's projections in the DFT code, Bi's p orbital along the axis of Vzz holds 1.31 electrons, and the two across it 1.07 each on average. These counts move charge from anions to cations, so they compare only between sites with like neighbours, and to about 0.03 electron. In our tests such counts followed large changes of a gradient, but not always those of about 10%.", "The gradient at Au is less sure than the known error says. Those of linear gold(I) were 11 to 38% too small, and those of square-planar gold(III) up to 1.9 mm/s off, most of all where the measured one is near zero.", "At Hf1, Hf2, Au and C, a coarser mesh of k-points may change the gradient by up to a quarter, or by 0.04 × 10²¹ V/m² where it is small.", "At C the asymmetry comes out as 0.00. Only Vzz is given as a value, and it shows only that the gradient is near zero, since in a metal so small a one may be mostly the k-mesh's noise."]}, "run_times": {"this_property": ["r²SCAN single point with electric field gradients (8 atoms, 3,456 k-points): 68 s on 4 vCPUs (Intel Xeon).", "r²SCAN single point with electric field gradients on a coarser k-mesh as a check (8 atoms, 1,805 k-points): 66 s on 4 vCPUs (Intel Xeon).", "r²SCAN single point (8 atoms, 900 k-points): 81 s on 4 vCPUs (Intel Xeon).", "Together these used 14 vCPU-minutes."]}}